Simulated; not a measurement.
{"formula": "Y5S7", "space_group": "C2/m", "property": "surface energy and work function", "of": {"face": "(0 0 1)", "terminations": ["S, with Y at 0.77 Å beneath it as cut", "S, with Y at 0.30 Å beneath it as cut"]}, "method": {"name": "r²SCAN on a slab", "program": "dft", "known_error": "In our r²SCAN tests, work functions were 0.2 eV too low on average and up to 0.7 (37 faces of 16 crystals), and five elements' mean surface energies within 21% of measurement; compounds' are untested."}, "notes": ["The surface stress is rough: in our test on one face of a metal, it went from 0.8 to 1.9 N/m with the mesh and the thickness.", "The cut breaks 12.3 Y–S (2.69 to 2.94 Å) bonds per nm², for the two new faces together.", "The slab's two sides differ, so its energy and stress are their means, and any pair of numbers is in the order of the terminations.", "The slab is bare and stoichiometric. A learned potential (PET-OMat) chose its cut and starting positions, from which r²SCAN relaxed it, with its middle held. A reconstruction may have been missed, and no other thickness was tried."], "values": {"mean_surface_energy_J_per_m2": 0.65, "work_function_eV": [3.52, 3.02], "mean_tensile_surface_stress_averaged_over_directions_N_per_m": -0.7, "outer_atoms_move_out_from_slab_middle_A": [{"S": -0.1}, {"S": 0.12}]}, "structure": {"cell": {"a": 12.852, "b": 3.81, "c": 11.604, "beta": 104.66}, "sites": [["Y", "2a", 0, 0, 0], ["Y", "4i", 0.1118, 0, 0.4215], ["Y", "4i", 0.3005, 0, 0.1877], ["S", "2d", 0, 0.5, 0.5], ["S", "4i", 0.0418, 0, 0.7853], ["S", "4i", 0.2593, 0, 0.6469], ["S", "4i", 0.3412, 0, 0.9484]], "relaxed_in": "r²SCAN", "starting_structure": "a calculated one from the Materials Project", "slab": {"atoms": 12, "thickness_A": 11.2, "surface_cell": {"a": 3.81, "b": 6.7, "gamma": 106.5}}}, "ground_state": {"method": "r²SCAN", "program": "dft", "energy_above_hull_meV_per_atom": 1, "magnetic_order": "none"}, "run_times": {"this_property": ["The learned potential PET-OMat, first guess at the structure, which DFT may not use (12 atoms): 9 s on 4 vCPUs (Intel Xeon).", "The learned potential PET-OMat, screening and relaxations of candidate slabs, 3 runs (at most 112 atoms): from 62 s (1 face) to 7.6 min (15 faces) on 16 vCPUs, summing to 10 min.", "r²SCAN relaxation in a fixed cell (12 atoms, 60 k-points, cell with vacuum, 4 steps): 50 s on 4 vCPUs (AMD EPYC).", "r²SCAN relaxation in a fixed cell, 2 runs (cell with vacuum): 39 s (36 atoms, 20 k-points, 4 steps) and 84 s (72 atoms, 12 k-points, 6 steps) on 16 vCPUs (AMD EPYC).", "r²SCAN single point (12 atoms, 135 k-points, cell with vacuum): 64 s on 4 vCPUs (Intel Xeon 6975P-C).", "r²SCAN single point (12 atoms, 810 k-points): 3 s on one H100 GPU.", "r²SCAN single point, 4 runs: from 24 s (12 atoms, 810 k-points) to 1.7 min (72 atoms, 25 k-points, cell with vacuum) on 16 vCPUs (AMD EPYC), summing to 3.8 min.", "Together these used 4.4 vCPU-hours and 3 s of an H100.", "These runs were for 3 cuts of its faces together."]}}